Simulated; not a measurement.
{"formula": "Sr2PdH4", "space_group": "Pnma", "property": "effective masses", "method": {"name": "r²SCAN without spin–orbit coupling or phonons, as the bare bands' conductivity masses, averaged over each edge's carriers at 300 K", "program": "The DFT code and BoltzTraP2 26.3.1", "known_error": "In our tests against HSE06 with spin–orbit coupling, r²SCAN's mean masses were 8% off for the electrons of 12 semiconductors and 13% off for the holes of nine, which were mostly too light."}, "notes": ["A carrier's mass is the harmonic mean over directions.", "The distance to the next band is the least at one k-point, among the states within 0.1 eV of the edge.", "Coordinates of k are in the reciprocal axes of the conventional cell.", "The remaining notes are on the crystal's structure and ground state.", "The gap in r²SCAN is typically 20 to 30% too narrow, by our tests."], "values": {"electron_mass_mₑ": 0.79, "electron_masses_by_direction_mₑ": {"along a": 0.58, "along b": 0.62, "along c": 2.1}, "electron_density_of_states_mass_mₑ": 1.6, "effective_density_of_conduction_states_at_300_K_per_cm3": 5e+19, "conduction_bottom_at": "near k = (0, 0.42, 0)", "distance_to_the_next_conduction_band_eV": 0.0, "hole_mass_mₑ": 0.98, "hole_masses_by_direction_mₑ": {"along a": 0.63, "along b": 0.89, "along c": 2.9}, "hole_density_of_states_mass_mₑ": 1.7, "effective_density_of_valence_states_at_300_K_per_cm3": 5.5e+19, "valence_top_at": "near k = (0, 0.19, 0)", "distance_to_the_next_valence_band_eV": 0.08}, "structure": {"cell": {"a": 7.614, "b": 5.49, "c": 9.693}, "sites": [["Sr", "4c", 0.0102, 0.25, 0.1689], ["Sr", "4c", 0.3502, 0.25, 0.9081], ["Pd", "4c", 0.2602, 0.25, 0.5835], ["H", "4c", 0.1766, 0.25, 0.4107], ["H", "4c", 0.4908, 0.25, 0.6013], ["H", "8d", 0.1751, 0.5162, 0.6571]], "relaxed_in": "r²SCAN", "starting_structure": "a calculated one from the Materials Project"}, "ground_state": {"method": "r²SCAN", "program": "dft", "energy_above_hull_meV_per_atom": 0, "magnetic_order": "none"}, "run_times": {"this_property": ["r²SCAN single point with band energies, 6 runs (28 atoms, 24 k-points): from 7 s (bands at 36 k-points) to 33 s (bands at 320 k-points) on 16 vCPUs (AMD EPYC), summing to 2.0 min.", "BoltzTraP2, band interpolation and Boltzmann transport (28 atoms, 8 bands, 578 irreducible k-points): 13 s on 4 vCPUs (AMD EPYC).", "Together these used 33 vCPU-minutes."]}}